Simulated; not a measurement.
{"formula": "SrMoN3", "space_group": "P1", "property": "point defect", "of": {"defect": "S on N's site", "site": ["N", "1a", 0.5531, 0.8701, 0.6455]}, "method": {"name": "r²SCAN supercell at one k-point, searched from several starting structures in PBEsol, corrected for its size, and set against HSE06's band edges", "program": "VASP 6.6.1, with our DFT code for the band edges and the permittivity, and pydefect 0.10.1 for the correction"}, "notes": ["Only the nearest neighbours are listed, so longer bonds may be left out."], "caution": "Some of these results are doubtful; see the notes after them.", "structure": {"cell": {"a": 3.665, "b": 6.319, "c": 6.616, "alpha": 109.94, "beta": 96.42, "gamma": 90.7}, "sites": [["Sr", "1a", 0, 0, 0], ["Sr", "1a", 0.0637, 0.5366, 0.4672], ["Mo", "1a", 0.4763, 0.5125, 0.984], ["Mo", "1a", 0.5392, 0.037, 0.4802], ["N", "1a", 0.0642, 0.1056, 0.4229], ["N", "1a", 0.5127, 0.337, 0.1422], ["N", "1a", 0.5221, 0.8096, 0.1673], ["N", "1a", 0.5531, 0.8701, 0.6455], ["N", "1a", 0.6517, 0.3822, 0.6819], ["N", "1a", 0.9462, 0.4907, 0.8427]], "relaxed_in": "r²SCAN", "starting_structure": "a calculated one from the Alexandria database"}, "values": {"host_band_gap_eV": 1.42, "stable_charges": [1, 0], "further_charges_may_be_stable": true, "transition_levels": [{"charges": "+1/0", "above_valence_band_eV": 1.38, "below_conduction_band_eV": 0.05, "kind": "shallow donor"}], "formation_energy_with_fermi_level_at_valence_band_top_eV": {"+1": 1.25, "0": 2.63}, "formation_energy_with_fermi_level_in_mid_gap_eV": 1.97, "growth_for_these_energies": {"chemical_potentials_from_elements_at_0_K_eV": {"S": -2.29, "N": 0.0}, "in_equilibrium_with": ["the phases into which the crystal would decompose, in its place", "solid Sr₂Mo₂N₅ (structure by analogy)", "solid SrS from the Materials Project", "solid Sr₂Mo₆N₉ from our own calculations"]}}, "ground_state": {"method": "r²SCAN", "program": "our DFT code", "energy_above_hull_meV_per_atom": 54, "magnetic_order": "none"}, "notes_on_the_results": {"notes": ["Charges from +1 to −1 were calculated, in a supercell of 60 atoms whose images lie 9.7 Å apart. There, at one mean-value k-point, away from Γ, VASP relaxed eleven defect structures with PBEsol, and then, with r²SCAN, the best at each charge that the defect held. A relaxation stops, often at its first step in the second functional, once it is predicted to gain under 4 meV more in the first or 8 meV in the second, and that gain is counted. One that runs out of steps may have up to 50 meV left. The size correction (after Kumagai and Oba) uses a static permittivity of 13 to 22 by axis. Of three sites it is on the one that is lowest at a charge of +1, by 0.36 and 0.83 eV in PBEsol. Its other charges were started only there, and on another site its levels may differ. Of the six sites that N has, only three were calculated.", "Aligned by the mean electrostatic potential, HSE06's valence-band top lies 0.44 eV below r²SCAN's, and its conduction-band bottom 0.15 eV above r²SCAN's, whose gap is 0.84 eV with the supercell's settings. Unless it is said below, a deep level stays put while those edges move, so its depth changes by that edge's shift.", "The level (+1/0) is shallow: no deeper state of its electron was found by a search that began in PBEsol, and a hydrogen-like model with a calculated band mass of 1 free-electron masses binds it by roughly 0.046 eV.", "At a charge of +1, it has 1 Mo at 2.27 Å and 2 Sr at 2.71 to 2.75 Å, where N had 1 Mo at 1.76 Å and 2 Sr at 2.58 to 2.61 Å.", "By these energies the crystal can't form from N₂ at 1000 K and 1 bar (−1.03 eV for N), so, of the growths that its competing phases allow, the one that needs the least of that gas is taken, whether or not it is the best. These energies put the crystal 53 meV per atom above its competing phases of other formulas, so it is taken as level with them, which narrows the chemical potentials' range or fixes them.", "At a charge of −1 the extra electrons spread widely from each of the search's usual starting structures that settled in PBEsol, whose conduction band lies too low. So three distorted starting structures were relaxed again at a k-point where that band lies 0.16 eV higher. None gave a settled structure with those electrons localised in the gap. A DX centre isn't ruled out.", "With the Fermi level at the valence-band top, the formation energy is 4.07 eV at a charge of −1. By these runs that charge is never stable, and in a larger cell the defect may not keep it.", "No growth is in equilibrium with so unstable a crystal. Its own atoms' chemical potentials are on average 0.05 eV higher than those that are used, and one element's may be many times that, which would shift the formation energies, but not the levels. The supercell's shape and volume were held, and the strain around this S reaches its images, so the formation energies may be too high or too low.", "The remaining notes are on the crystal's structure and ground state.", "Learned potentials relaxed some other structures of this formula and put them higher, and DFT didn't calculate them, so one may still be lower.", "At its size, the gap in r²SCAN is typically 20 to 40% too narrow, by our tests, and can be under half the real one."], "on_the_method": {"known_error": "Twenty donors' levels were 0.15 eV from measured ones on average, but the seven deeper than 0.1 eV were 0.4 off and the worst 1.4; formation energies were 0.5 eV off for Schottky and Frenkel pairs, nearly all in halides, and a like calculation of neutral oxygen vacancies was 0.8 eV off."}}, "run_times": {"this_property": ["Our DFT code, r²SCAN single point (10 atoms, 60 k-points): 8 s on 4 vCPUs (AMD EPYC).", "Our DFT code, HSE06 single point with band energies (10 atoms, 128 k-points, bands at 4 k-points): 2.5 min on 16 vCPUs (AMD EPYC).", "Our DFT code, r²SCAN single point with band energies (10 atoms, 128 k-points, bands at 4 k-points): 14 s on 4 vCPUs (AMD EPYC).", "Our DFT code, r²SCAN DFPT Γ-point phonons, permittivity and Born charges with their ground state (10 atoms, 180 k-points, further k-points of its own for the field's response): 71 s on 16 vCPUs (AMD EPYC).", "pydefect, finite-size charge corrections, 11 runs: 2 to 3 s each on 4 vCPUs, summing to 24 s.", "Its runs, timed or not, include those on the perfect crystal, and any on an element, but not those behind its hull of competing phases."]}}